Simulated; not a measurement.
{"formula": "TiPdSi", "space_group": "Pnma", "property": "surface energy and work function", "of": {"face": "(1 0 0)", "termination": "Ti, with Pd at 0.73 Å beneath it as cut"}, "method": {"name": "r²SCAN on a slab", "program": "dft", "known_error": "In our r²SCAN tests, work functions were 0.2 eV too low on average and up to 0.7 (37 faces of 16 crystals), and five elements' mean surface energies within 21% of measurement; compounds' are untested."}, "notes": ["The surface stress is rough: in our test on one face of a metal, it went from 0.8 to 1.9 N/m with the mesh and the thickness.", "The cut breaks 21.6 Ti–Pd (2.92 to 3.00 Å), 14.4 Ti–Si (2.63 Å), 14.4 Ti–Ti (3.24 to 3.35 Å), 7.2 Pd–Pd (2.79 Å) and 7.2 Pd–Si (2.52 Å) bonds per nm², for the two new faces together.", "The slab is bare and stoichiometric. A learned potential (PET-OMat) chose its cut and starting positions, from which r²SCAN relaxed it. A reconstruction may have been missed, and no other thickness was tried."], "values": {"surface_energy_J_per_m2": 2.39, "work_function_eV": 3.01, "tensile_surface_stress_averaged_over_directions_N_per_m": -1.1, "outer_atoms_move_out_from_slab_middle_A": {"Ti": -0.34}}, "structure": {"cell": {"a": 6.335, "b": 3.767, "c": 7.388}, "sites": [["Ti", "4c", 0.0293, 0.25, 0.1763], ["Pd", "4c", 0.1453, 0.25, 0.5622], ["Si", "4c", 0.2549, 0.25, 0.8741]], "relaxed_in": "r²SCAN", "starting_structure": "a calculated one from the Materials Project", "slab": {"atoms": 24, "thickness_A": 12.7, "surface_cell": {"a": 3.77, "b": 7.39, "gamma": 90.0}}}, "ground_state": {"method": "r²SCAN", "program": "dft", "energy_above_hull_meV_per_atom": 0, "magnetic_order": "none"}, "run_times": {"this_property": ["The learned potential PET-OMat, first guess at the structure, which DFT may not use (12 atoms): 9 s on 4 vCPUs (Intel Xeon).", "The learned potential PET-OMat, screening and relaxations of candidate slabs, 3 runs (at most 112 atoms): from 46 s (1 face) to 4.0 min (13 faces) on 16 vCPUs, summing to 5.6 min.", "r²SCAN relaxation in a fixed cell (60 atoms, 20 k-points, cell with vacuum, 4 steps): 2.8 min on 16 vCPUs (Intel Xeon).", "r²SCAN single point, 2 runs: 3 s (12 atoms, 1,215 k-points) and 5 s (60 atoms, 48 k-points, cell with vacuum) on one H100 GPU.", "r²SCAN single point (12 atoms, 1,296 k-points): 1.9 min on 4 vCPUs (Intel Xeon Platinum 8175M).", "r²SCAN relaxation in a fixed cell, 3 runs (24 atoms, cell with vacuum): from 25 s (60 k-points, 4 steps) to 51 s (60 k-points, 5 steps) on 16 vCPUs (Intel Xeon), summing to 1.9 min.", "r²SCAN single point, 4 runs: from 23 s to 40 s (both of those: 24 atoms, 135 k-points, cell with vacuum) on 16 vCPUs, summing to 2.0 min.", "Together these used 3.4 vCPU-hours and 8 s of an H100.", "These runs were for 4 cuts of its faces together."]}}